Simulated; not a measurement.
{"formula": "Pd3Si", "space_group": "Pnma", "property": "relaxed structure and ground state", "method": {"name": "r²SCANh", "program": "dft", "in_general": "The crystal is relaxed with density functional theory in a plane-wave PAW code, using r²SCANh, a hybrid of r²SCAN with a tenth of exact exchange, with spin. DFT starts from a learned potential's guess (PET-MAD or PET-OMat) where that lies near the starting structure, and from the starting structure too where the guess goes far. A few collinear magnetic orders are tried wherever a moment survives, and the relaxation keeps the starting symmetry unless such an order lowers it. All this is at 0 K, for perfectly ordered crystals, without zero-point energy, spin–orbit coupling, a Hubbard U or long-range dispersion forces. Here r²SCAN relaxes each crystal first and searches its magnetic orders. r²SCANh then relaxes it again on a coarser k-mesh, and its energy is corrected to the usual mesh by the change that r²SCAN shows between the two. That leaves an error of about 2 meV per atom in an insulator, and up to 20 in a metal. Where both functionals give a crystal no moments and a gap of over 0.15 eV, and r²SCAN shows that the coarser mesh displaces its structure, that is corrected in the same way."}, "notes": ["r²SCANh began from r²SCAN's result, and ran on a coarser k-mesh. Its energy is corrected to the usual mesh by the change that r²SCAN shows between the two, which in a metal leaves it uncertain by 5 to 20 meV per atom."], "values": {"volume_Å3_per_atom": 14.41, "density_g_per_cm3": 10.0, "formation_energy_eV_per_atom": -0.679, "band_gap_eV": 0.0, "magnetic_order": "none"}, "structure": {"cell": {"a": 5.84, "b": 7.537, "c": 5.239}, "sites": [["Pd", "4c", 0.0076, 0.25, 0.1011], ["Pd", "8d", 0.1767, 0.0535, 0.6751], ["Si", "4c", 0.3915, 0.25, 0.9657]], "relaxed_in": "r²SCANh", "starting_structure": "a calculated one from the Materials Project", "before_relaxation": {"space_group": "Pnma", "cell": {"a": 5.823, "b": 7.556, "c": 5.292}, "sites": [["Pd", "4c", 0.0054, 0.25, 0.0965], ["Pd", "8d", 0.1783, 0.0521, 0.6769], ["Si", "4c", 0.394, 0.25, 0.9701]]}}, "notes_on_the_results": {"notes": ["Relaxed Pd₃Si: space group Pnma, 16 atoms in the primitive cell, 14.41 Å³ per atom, 10.00 g/cm³", "Neighbours: Pd1 has 2 Si at 2.35 and 2.37 Å (124° apart) and 8 Pd at 2.79 to 2.96 Å. Pd2 has 3 Si (1 at 2.35, 1 at 2.47 and 1 at 2.57 Å) and 10 Pd at 2.79 to 3.02 Å. Si has 8 Pd at 2.35 to 2.57 Å. The shortest Si–Si distance is 3.69 Å.", "DFT ends in this structure both from the starting structure and from a learned potential's guess. Those two relaxations were in r²SCAN, from whose result r²SCANh went on.", "Formation energy: −0.679 eV per atom, from fcc Pd (space group Fm-3m, ferromagnetic in the lowest state that our search found in r²SCANh, unlike the real metal) and Si (space group Fd-3m).", "Magnetism: no moments. No lower state with moments came from a search in r²SCAN, or from a start with high spins in r²SCANh.", "r²SCAN had relaxed the crystal to 14.51 Å³ per atom.", "Band gap (r²SCANh): none, so it is a metal."]}, "run_times": {"this_calculation": ["r²SCAN single point, 4 runs (16 atoms): from 10 s (64 k-points) to 21 s (54 k-points, spin-polarised) on 4 vCPUs (AMD EPYC), summing to 64 s.", "r²SCAN single point, 4 runs (16 atoms): from 10 s (144 k-points, spin-polarised, light settings) to 11 s (420 k-points) on 16 vCPUs (AMD EPYC), summing to 41 s.", "r²SCAN relaxation, 3 runs (16 atoms): from 7 s (180 k-points, 2 steps) to 17 s (180 k-points, 7 steps) on 16 vCPUs (AMD EPYC), summing to 33 s.", "r²SCANh single point (16 atoms, 64 k-points): 2.0 min on 16 vCPUs (AMD EPYC).", "r²SCANh single point, 2 runs (16 atoms, 64 k-points, spin-polarised): 3.6 to 4.3 min each on 32 vCPUs.", "r²SCANh relaxation (16 atoms, 64 k-points, 6 steps): 15 min on 16 vCPUs (AMD EPYC).", "Together these used 9.2 vCPU-hours."]}}